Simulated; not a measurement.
{"step": "MoH2Cp2* → MoH2(Cp)* + (Cp)*", "covered_by": "(Cp)*, 2 in the cell, or 1.1 a nm²", "abbreviations": {"Cp": "cyclopentadienyl, C5H5"}, "face": "Mo(110)", "about": "Part of a network of reactions for the thermal atomic layer deposition of Mo on itself. The slab was cut from the crystal at rev-vdW-DF2's lattice (a = 3.149 Å), and is 6.7 Å thick, with its lowest 50% of atoms held. In rev-vdW-DF2's tests of this slab with Cl, CO and an adatom, a finer k-mesh than the energies' moved an energy of adsorption by up to 0.03 eV (1.5%), a wider cell (where the site was the same) by 0.02 eV (0.8%), and more held layers by 0.02 eV (0.9%), where the percentages are of those energies' mean size. ", "method": "Plane-wave PAW DFT in our DFT code. rev-vdW-DF2 made the structures and vibrations, from starts that learned potentials proposed, and r²SCAN+rVV10, optB88-vdW and RPBE are single points on those structures. optB88-vdW is close kin to rev-vdW-DF2, so their agreement shows little. RPBE has no dispersion, so it binds large fragments too weakly, to the slab and to each other. A star marks what is adsorbed. Energies are electronic, with no zero-point energy unless they say so. PET-MAD ran with D3 dispersion. The slab is Mo100, with its lowest 50 atoms held, in a cell of 1.75 nm² by 25 Å, with a dipole correction. Its k-mesh is 2×2 shifted for structures and 3×3 for energies, which are extrapolated from a Gaussian smearing of 0.2 eV. Each energy had a search for lower electronic states. rev-vdW-DF2's also tested for a magnet, and the other methods have spin only where it found one. In a bond or a structure the slab's atoms are marked (s) and the layer's (l), and z is from the slab's highest atom under the layer alone. Atoms count as bonded within 1.22 times the sum of their covalent radii plus 0.1 Å, and hollows of different stacking aren't told apart. Wavenumbers are with the slab held still, so by the reduced mass the stretch of a bond to one of its atoms is too low, by up to about half where that atom is much the lighter. The layer is held still too, so the stretch of a heavy atom's bond to one of its light atoms can be several times too low. The layer's copies are spectators, and whatever the equation names is added to them. Every structure has that same count, which stay whole on the slab but are arranged anew, and its energy is taken against the layer alone, as its own search arranged it, which needn't be the lowest way. What is added can squeeze the spectators into the rest of a small cell, which can cost more than on a wide face at this coverage. Only a metal atom that is added, bare or in a complex, may bond to spectators, and not if one of its ligands is their like. Any other bond to one counts as another species, and so as another step. Whether such a layer would form, or last at a process's temperature, isn't tested here. Each reactant and product is at its lowest found, in a cell of its own with the whole layer. But MoH2Cp2* was sought by landing the free molecule, so a lower form may lie behind a barrier. A path may pass through such a form, and the values still count from the given one.", "the_layer_alone_in_rev-vdW-DF2": {"copies_by_their_bonds": {"C to 1 Mo; C to 2 Mo (×4)": 2}}, "search": "The learned potential PET-MAD began 32 scans, tried tops in 80 further arrangements of the spectators, and refined the lowest. A further search put DFT's top on the clean face among the spectators. Another search began from a low pose of MoH2Cp2* that DFT had relaxed. DFT tried only the lowest few paths, and a lower one may exist. Moves between sites, of the spectators too, are taken to be faster than the step.", "known_errors": ["Against 15 barriers of small molecules on Ru, Rh, Ir and NiAl, derived from measurements (three are those of functionals that match molecular beams, one of them RPBE), the mean absolute error was 0.41 eV (46% of the mean size) in rev-vdW-DF2, 0.50 (55%) in r²SCAN+rVV10, 0.35 (39%) in optB88-vdW and 0.16 (18%) in RPBE. On average rev-vdW-DF2 put the 7 from the gas 0.56 eV (77%) too low, the 5 splittings on the surface 0.29 eV (31%) too low and the 3 recombinations 0.28 eV (22%) too high. In rev-vdW-DF2, 29 differences between them of over 0.2 eV (0.87 on average) were 58% off, and 86% had the right sign. So rev-vdW-DF2 missed our pass mark (0.2 eV and 25%, with differences under 50% off and 85% right in sign). RPBE met it. Trends between faces are barely tested. No measured case had a halogen, a precursor or a large ligand, or was on Mo or a silicide.", "In all 26 whole reactions that were checked against tabulated enthalpies (of metal halides, carbonyls and RuO₄), all four methods put the way from the gaseous precursor to the film too far uphill, by a mean 1.6 to 1.9 eV a molecule (47% to 57% of the mean size). Their spread doesn't show this error, and how it's shared among the steps is unknown.", "That check is of clean faces. Among spectators only two values were checked, water's binding among O on Ru and CO's barrier to burning among O on Rh (with 0.44 of a layer, against the measured 0.5), and the mean absolute error was 0.18 eV (20% of the mean size) in rev-vdW-DF2, 0.33 (37%) in r²SCAN+rVV10, 0.18 (21%) in optB88-vdW and 0.27 (30%) in RPBE. These are too few for a pass.", "A lower arrangement may exist. A fragment that is no step's reactant has seldom had such a start.", "Of 161 random states and tops on covered faces, a search twice as long from another seed found one lower by over 0.1 eV for 29 (18%), by 1.12 eV at most, and only a higher one for 25. It found one for 1 of the 2 that had none.", "In 14 random cases with no spin in the narrower cells, VASP's r²SCAN+rVV10 gave the saddles' heights over their two ends within 0.008 eV of this program's on average (1.0% of their mean size), and 0.04 eV at worst."], "outcome": "The top is a saddle that was converged on DFT's forces, with a negative curvature along its mode. DFT relaxations from its two sides gave the structures before and after it. Those could stop at 0.05 eV/Å, so either may be a shelf and no true minimum.", "top_above_the_reactants_eV": {"covered": {"rev-vdW-DF2": 0.2, "r²SCAN+rVV10": 0.21, "optB88-vdW": 0.17, "RPBE": 0.1, "range": "0.11 eV, 65% of their mean size (0.04 eV without RPBE)"}, "clean": {"rev-vdW-DF2": 0.31, "r²SCAN+rVV10": 0.3, "optB88-vdW": 0.27, "RPBE": 0.18}}, "top_above_the_free_molecule_eV": {"covered": {"rev-vdW-DF2": -4.11, "r²SCAN+rVV10": -4.5, "optB88-vdW": -3.96, "RPBE": -1.71, "range": "2.79 eV, 78% of their mean size (0.54 eV without RPBE)", "signs": "agree"}, "clean": {"rev-vdW-DF2": -4.31, "r²SCAN+rVV10": -4.72, "optB88-vdW": -4.15, "RPBE": -2.17}}, "rise_of_the_top_from_the_clean_face_eV": {"rev-vdW-DF2": 0.2, "r²SCAN+rVV10": 0.23, "optB88-vdW": 0.19, "RPBE": 0.45, "range": "0.26 eV, 97% of their mean size (0.04 eV without RPBE)", "signs": "agree"}, "entrance": "PET-MAD pressed the molecule through the layer onto the slab and lifted it off in several ways, and DFT relaxed only the highest point of the lowest one or two, with the height of its centre held and springs that keep its bonds from stretching far, which can raise it. A point whose layer then moved by over 0.8 Å is passed over, so the easiest way in may be lower. It lay 5.4 Å from the slab, and at -0.34 eV against the free molecule in rev-vdW-DF2. So no clear barrier over the gas was seen, but the potential may hide one further in.", "rates": {"about": "By transition-state theory, at kT/h over the highest in free energy of the top and the two sides, with no tunnelling, diffusion or count of equivalent paths. Where two fragments meet, a constant is per site, and is to be multiplied by both coverages. The adsorbate's atoms vibrate harmonically on a rigid slab, with imaginary modes and those under 50 cm⁻¹ raised to that, which understates the entropy of what is loosely bound. They leave out the layer's own vibrations and the entropy of its arrangements. The products apart have no energy here, so no rise to them is counted.", "°C": [200, 300, 400], "forward": {"rev-vdW-DF2_zero_point_change_to_the_top_eV": -0.01, "rev-vdW-DF2_prefactor_over_the_top_at_300_°C_per_s": "6.9e+12", "log10_rate_constant_per_s": {"rev-vdW-DF2": [10.8, 11.2, 11.5], "r²SCAN+rVV10": [10.6, 11.0, 11.3], "optB88-vdW": [11.1, 11.5, 11.7], "RPBE": [11.8, 12.0, 12.2], "range": [1.2, 1.0, 0.9], "range_without_RPBE": [0.5, 0.5, 0.4]}}, "from_the_gas": {"about": "Of an ideal gas that is trapped at every collision, and then either leaves or takes this step, on 15 sites a nm². It assumes a free way to where the path begins, which may be a ready hole in the layer, so the real chance may be orders of magnitude lower.", "collisions_per_site_and_s_at_10_Pa": [5300.0, 4900.0, 4500.0], "log10_chance_per_collision_if_the_way_in_is_free": {"rev-vdW-DF2": [0.0, 0.0, 0.0], "r²SCAN+rVV10": [0.0, 0.0, 0.0], "optB88-vdW": [0.0, 0.0, 0.0], "RPBE": [0.0, 0.0, 0.0], "range": [0.0, 0.0, 0.0], "range_without_RPBE": [0.0, 0.0, 0.0]}}}, "in_rev-vdW-DF2": {"apart": {"MoH2Cp2*": "Mo to 4 Mo; C to 1 Mo (×3); C to 2 Mo (×3); H to 1 Mo (×2)"}, "along_the_path": {"before": {"eV_against_the_top_on_the_structures_mesh": -0.19, "parting_Mo1–C12_Å": 2.44, "bonded": "Mo to 4 Mo; C to 1 Mo (×2); H to 1 Mo (×3); C to 2 Mo (×4)"}, "top": {"eV_against_the_top_on_the_structures_mesh": 0.0, "parting_Mo1–C12_Å": 3.04, "bonded": "Mo to 4 Mo; C to 1 Mo (×2); C to 2 Mo (×4); H to 1 Mo (×2)"}, "after": {"eV_against_the_top_on_the_structures_mesh": -0.44, "parting_Mo1–C12_Å": 3.88, "bonded": "Mo to 4 Mo; C to 2 Mo (×4); C to 1 Mo; H to 1 Mo; H to 2 Mo"}}, "at_the_top": {"bonds_to_the_slab_Å": {"Mo1–Mo(s)": [2.62, 2.64, 2.75, 3.1], "C2–Mo(s)": [2.59], "C12–Mo(s)": [2.21], "C14–Mo(s)": [2.31, 2.61], "C16–Mo(s)": [2.31, 2.51], "C18–Mo(s)": [2.31, 2.52], "C20–Mo(s)": [2.31, 2.57], "H22–Mo(s)": [1.91], "H23–Mo(s)": [1.91]}, "own_bonds_Å": {"Mo1–C2": 2.24, "Mo1–C4": 2.33, "C2–C4": 1.44, "Mo1–C6": 2.39, "C4–C6": 1.43, "Mo1–C8": 2.4, "C6–C8": 1.42, "Mo1–C10": 2.33, "C2–C10": 1.44, "C8–C10": 1.43, "C12–C14": 1.47, "C14–C16": 1.51, "C16–C18": 1.49, "C12–C20": 1.47, "C18–C20": 1.51, "Mo1–H22": 1.85, "Mo1–H23": 1.86}, "bader_charge_e": -1.72, "bader_charges_e": {"Mo1": 0.73, "C2": -0.23, "C4": -0.13, "C6": -0.12, "C8": -0.12, "C10": -0.13, "C12": -0.21, "C14": -0.25, "C16": -0.28, "C18": -0.28, "C20": -0.25}, "work_function_eV": {"the_layer_alone": 4.06, "with_it": 3.54}, "wavenumbers_cm-1": "77i 54 74 99 100 117 124 153 182 269 279 306 336 348 391 433 457 529 540 565 583 691 693 734 750 753 759 764 794 806 811 850 855 873 883 896 915 933 954 988 999 1009 1018 1042 1088 1106 1155 1164 1194 1197 1209 1255 1278 1312 1314 1318 1341 1384 1395 2708 2986 3004 3018 3028 3032 3125 3130 3138 3147", "to_the_nearest_spectators_Å": ["H21–H(l) 2.05", "H22–H(l) 2.46"], "structure_Å": "Mo1 0.00 0.00 1.99; C2 1.77 -1.19 2.68; H3 2.53 -1.72 2.06; C4 1.93 0.11 3.28; H5 2.73 0.81 3.03; C6 0.86 0.31 4.20; H7 0.68 1.21 4.77; C8 0.06 -0.87 4.22; H9 -0.83 -1.02 4.82; C10 0.63 -1.81 3.31; H11 0.25 -2.81 3.10; C12 -2.49 1.71 2.27; H13 -1.93 1.31 3.13; C14 -3.85 1.25 1.99; H15 -4.20 0.33 2.46; C16 -4.77 2.45 1.93; H17 -5.66 2.42 2.57; C18 -3.90 3.66 1.93; H19 -4.15 4.51 2.57; C20 -2.48 3.15 1.98; H21 -1.70 3.76 2.45; H22 -1.65 -0.81 1.71; H23 0.15 1.83 1.70; Mo(s) 1.63 -1.16 0.10; Mo(s) 0.79 1.44 -0.05; Mo(s) -1.12 -1.23 -0.07; Mo(s) -2.03 1.42 0.13; Mo(s) -4.76 1.39 -0.13; Mo(s) -5.57 3.92 0.07; Mo(s) -2.92 3.96 -0.14; H(l) -1.67 5.80 2.71; H(l) -2.36 -2.95 2.67"}}, "doubts": ["Some of these results are doubtful; see the notes after them."], "notes_on_the_results": {"doubts": ["MoH2Cp2* has a ring that lies on the surface, and holds its Mo by only one carbon, so it's well on the way to splitting.", "On PET-MAD 8 of 56 starts of MoH2Cp2* broke up, so it may split where it reaches the slab, as most of those starts put it in a ready hole in the layer. Its state is only the lowest that stayed whole.", "MoH2Cp2* on the clean face has a ring that lies on the slab, and holds its Mo by only one carbon, so it's well on the way to splitting.", "In rev-vdW-DF2 2 of 5 starts of MoH2Cp2* on the clean face didn't stay as they were. The lowest of those became MoH2(cyclo[CCHCHCHCH])(Cp)* + H*, 0.69 eV below the given state, which may be short-lived.", "On PET-MAD 19 of 64 starts of MoH2Cp2* on the clean face broke up, so it may split as it lands. Its state is only the lowest that stayed whole."]}, "run_times": ["a search for a fragment's layers with the learned potential PET-MAD (190 atoms): 2,971 s on 16 vCPUs (AMD EPYC).", "anneals by molecular dynamics, and relaxations with a learned potential, and not DFT (120 atoms): 97 s on one shared H100.", "relaxations with a learned potential, and not DFT (120 atoms): 1 s on one shared H100.", "rev-vdW-DF2 relaxation of a slab in our DFT code, 4 runs (120 atoms): 166 to 228 s each on 16 vCPUs (AMD EPYC).", "rev-vdW-DF2 single point on a slab in our DFT code, with a search for lower electronic states, 3 runs (120 to 143 atoms): 59 to 701 s each on 16 vCPUs (AMD EPYC, Intel Xeon).", "a search for a fragment's poses with the learned potential PET-MAD (123 atoms): 732 s on 16 vCPUs (AMD EPYC).", "a search for a step's saddles with the learned potential PET-MAD, 4 runs (123 to 143 atoms): 2,152 to 3,304 s each on 16 vCPUs (AMD EPYC, Intel Xeon).", "a search for a fragment's poses among spectators with the learned potential PET-MAD (143 atoms): 1,482 s on 16 vCPUs (AMD EPYC).", "rev-vdW-DF2 search for a saddle and its ends in our DFT code, with the learned potential PET-MAD choosing the steps, 2 runs (143 atoms): 2,439 to 3,362 s each on 16 vCPUs (AMD EPYC, Intel Xeon).", "r²SCAN+rVV10 single point on a slab in our DFT code, with a search for lower electronic states, 2 runs (120 to 143 atoms): 259 to 751 s each on 16 vCPUs (AMD EPYC, Intel Xeon).", "optB88-vdW single point on a slab in our DFT code, with a search for lower electronic states, 2 runs (120 to 143 atoms): 110 to 198 s each on 16 vCPUs (AMD EPYC, Intel Xeon).", "RPBE single point on a slab in our DFT code, with a search for lower electronic states, 2 runs (120 to 143 atoms): 79 to 97 s each on 16 vCPUs (AMD EPYC).", "rev-vdW-DF2 force constants of an adsorbate by finite differences in our DFT code, 4 runs (143 atoms): 1,148 to 4,687 s each on 16 vCPUs (AMD EPYC, Intel Xeon)."]}